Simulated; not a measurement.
{"formula": "Fe4Rh3Pt2", "space_group": "C2/m", "property": "electric field gradients and quadrupole couplings", "method": {"name": "r²SCAN", "program": "dft", "known_error": "These runs use the DFT code's usual PAW data, as the ground state did."}, "notes": ["The gradients are for atoms at rest. Vzz is the tensor's principal value of largest size. A site's number counts its element's sites in the structure's order.", "Spin–orbit coupling is left out, which can move the gradients at and beside Pt. In our tests it moved some heavy elements' by next to nothing, and Bi's in Bi₂Se₃ by over half.", "We haven't compared a gradient at Pt with measurement, so the known error doesn't cover it.", "The gradients are those of the magnetic state, whose order, uneven filling of the orbitals or slight distortion can give a site a gradient or an asymmetry that the structure's symmetry forbids. Where it makes a site's atoms differ, the largest is given.", "The remaining notes are on the crystal's structure and ground state.", "r²SCAN puts the magnetic metals Cr, Fe and Co too low in energy beside many of their compounds, so one that has been made can seem unstable, most of all where that element is among its competing phases.", "The magnetic orders were compared without spin–orbit coupling, which is strong on Rh, and can change which is lowest.", "r²SCAN can give a metal moments that are too large, or that the real one lacks, and can choose the wrong order."], "values": {"sites": {"Fe1": {"Vzz_1e21_V_per_m2": -1.73, "asymmetry": 0.3}, "Fe2": {"Vzz_1e21_V_per_m2": -3.39, "asymmetry": 0.34}, "Rh1": {"Vzz_1e21_V_per_m2": 2.8, "asymmetry": 0.08}, "Rh2": {"Vzz_1e21_V_per_m2": 1.79, "asymmetry": 0.79}, "Pt": {"Vzz_1e21_V_per_m2": 9.37, "asymmetry": 0.24, "Vzz_axis": "at 53° to its shortest bond (to Fe)"}}}, "structure": {"cell": {"a": 8.054, "b": 3.969, "c": 7.903, "beta": 101}, "sites": [["Fe", "4i", 0.0076, 0, 0.3416], ["Fe", "4i", 0.3374, 0, 0.1116], ["Rh", "2a", 0, 0, 0], ["Rh", "4i", 0.3348, 0, 0.4301], ["Pt", "4i", 0.3315, 0, 0.7811]], "relaxed_in": "r²SCAN", "starting_structure": "a calculated one from the Alexandria database"}, "ground_state": {"method": "r²SCAN", "program": "dft", "energy_above_hull_meV_per_atom": 64, "magnetic_order": "ferromagnetic"}, "notes_on_the_results": {"notes": ["By Löwdin's projections in the DFT code, Pt's d orbitals hold 9.05 electrons, and dxy + dx²−y² − (dxz + dyz)/2 − dz² is −0.06, with z along the axis of Vzz. These counts move charge from anions to cations, so they compare only between sites with like neighbours, and to about 0.03 electron. A positive imbalance makes Vzz more positive, but uneven p orbitals, which aren't counted, often outweigh it.", "The gradient at Pt is what is left of large parts that cancel.", "At Fe1, Fe2, Rh1 and Rh2, a coarser mesh of k-points may change the gradient by up to a quarter, or by 0.04 × 10²¹ V/m² where it is small."]}, "run_times": {"this_property": ["r²SCAN single point with electric field gradients (9 atoms, 3,456 k-points, spin-polarised): 6.3 min on 16 vCPUs (Intel Xeon).", "r²SCAN single point with electric field gradients on a coarser k-mesh as a check (9 atoms, 1,536 k-points, spin-polarised): 2.0 min on 16 vCPUs (Intel Xeon).", "r²SCAN single point (9 atoms, 784 k-points, spin-polarised): 80 s on 16 vCPUs (AMD EPYC).", "Together these used 2.6 vCPU-hours."]}}